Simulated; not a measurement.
{"formula": "CaAgAuIn", "space_group": "F-43m", "property": "plasma frequency and Fermi velocity", "method": {"name": "r²SCAN", "program": "The DFT code and BoltzTraP2 26.3.1", "known_error": "In our tests on 28 metals, its plasma frequencies missed the measured ones by 13% in the median and were mostly too high, most of all in the magnets Fe and FeSn, at 1.7 and 2.6 times the measured."}, "notes": ["BoltzTraP2 interpolated the bands from 220 irreducible k-points. The sums over the Fermi surface are at 300 K, without spin–orbit coupling. The plasma frequency is Drude's, unscreened. All electrons are taken to have one mean free path λ, which isn't calculated. Correlations that make electrons heavier are left out."], "structure": {"cell": {"a": 6.981}, "sites": [["Ca", "4a", 0, 0, 0], ["Ag", "4c", 0.25, 0.25, 0.25], ["Au", "4d", 0.75, 0.75, 0.75], ["In", "4b", 0.5, 0.5, 0.5]], "relaxed_in": "r²SCAN", "starting_structure": "a calculated one from the Alexandria database"}, "values": {"plasma_frequency_eV": 6.62, "rms_fermi_velocity_1e5_m_per_s": 9.81, "resistivity_times_mean_free_path_1e-16_ohm_m2": 11.5}, "ground_state": {"method": "r²SCAN", "program": "dft", "energy_above_hull_meV_per_atom": 87, "magnetic_order": "none"}, "notes_on_the_results": {"notes": ["On their own k-mesh, these sums have 0.37 states per eV and atom at the Fermi level."]}, "run_times": {"this_property": ["r²SCAN single point with band energies, 5 runs (4 atoms, 8×8×8 k-mesh): from 8 s (bands at 45 k-points) to 29 s (bands at 320 k-points) on 4 vCPUs (AMD EPYC), summing to 83 s.", "BoltzTraP2, band interpolation and Boltzmann transport, 3 runs (4 atoms, 4 bands): from 7 s (84 irreducible k-points) to 8 s (220 irreducible k-points) on 4 vCPUs (AMD EPYC), summing to 23 s.", "Together these used 7.1 vCPU-minutes."]}}